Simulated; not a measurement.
{"formula": "LiPb2YSe4", "space_group": "P2/m", "property": "refractive index and optical absorption", "method": {"name": "r²SCAN+rVV10 by independent particles, moved to HSE06's gap, without excitons, local fields, phonons or spin–orbit coupling", "program": "dft", "known_error": "In our tests on 54 crystals with direct gaps over 1.2 eV, it missed the refractive index measured below the gap by 3% on average, while Abbe numbers were about a quarter too high, and absorption near the edge was often only half the measured."}, "notes": ["If p, d or f levels of Pb form a band edge, spin–orbit coupling mixes them, which can brighten a weak or forbidden transition, though not one that parity forbids, and can shrink the spread between polarisations.", "The onsets share the error of HSE06's gap. In our tests on 56 compounds of Tl, Pb or Bi, HSE06 without spin–orbit coupling missed the measured gap by 0.5 eV on average, and was usually too wide.", "Coordinates of k are in the reciprocal axes of the conventional cell.", "The remaining notes are on the crystal's structure and ground state.", "Without spin–orbit coupling, the gap in r²SCAN+rVV10 of a compound of Pb, Bi or Po can be far wider than the real one, as it is in PbTe and Bi₂Te₃.", "With spin–orbit coupling a gap in r²SCAN+rVV10 is usually too narrow, so it needn't be nearer the real one than the gap without."], "caution": "Some of these results are doubtful; see the notes after them.", "structure": {"cell": {"a": 7.148, "b": 4.18, "c": 7.343, "beta": 108.61}, "sites": [["Li", "1a", 0, 0, 0], ["Pb", "1f", 0, 0.5, 0.5], ["Pb", "1g", 0.5, 0, 0.5], ["Y", "1e", 0.5, 0.5, 0], ["Se", "2m", 0.2557, 0, 0.7744], ["Se", "2n", 0.2445, 0.5, 0.2273]], "relaxed_in": "r²SCAN+rVV10", "starting_structure": "a calculated one from the Alexandria database"}, "values": {"refractive_index_at_long_wavelengths": 3.01, "electronic_permittivity": 9.04, "refractive_index_at_589_nm": 3.4, "refractive_index_at_589_nm_by_polarisation": {"nearly perpendicular to the bc plane": 3.31, "along b": 3.37, "at 3° from c": 3.52}, "birefringence_at_long_wavelengths": 0.145, "birefringence_at_589_nm": 0.219, "abbe_number": null, "onset_of_direct_absorption_at_1_per_μm_eV": 2.37, "onset_above_band_gap_eV": 0.82, "onset_of_direct_absorption_at_10_per_μm_eV": 2.81, "direct_absorption_at_589_nm_per_μm": 0.35, "efficiency_of_an_ideal_solar_cell_0.5_μm_thick_by_direct_absorption_percent": 12.8}, "ground_state": {"method": "r²SCAN+rVV10", "program": "dft", "energy_above_hull_meV_per_atom": 53, "magnetic_order": "none"}, "notes_on_the_results": {"notes": ["Every transition is moved up by 0.26 eV, which makes the least direct gap 1.59 eV, as in HSE06. The band gap in HSE06 is 1.54 eV, and without phonons nothing is absorbed between the two.", "The transition across r²SCAN+rVV10's least direct gap, at the zone-boundary point k = (0, 0, 0.5), is weak: its Kane energy 2|p|²/m is 0.31 eV, as a mean over polarisations. The first transition at that point whose mean Kane energy is 1 eV or more lies 0.61 eV higher.", "Direct absorption that is under 1 per μm, but can still matter in a thick piece, begins at the least direct gap of 1.59 eV.", "Some polarisation reaches 1 per μm at 2.29 eV, and at 2.60 eV all of them do, a spread of 0.31 eV. The first polarisation lies nearly perpendicular to the ab plane and the last at 19° from a, 75° apart.", "Up to 9 eV, the mean ε₂, smoothed by 0.1 eV, has a peak of 22 at 4.4 eV.", "Light of 589 nm lies above the direct gap, so the index there is the real part of a complex one, which we haven't tested and which can change fast with the wavelength. The mean index rises by 0.4156 from 656 to 486 nm, for an Abbe number of 5.8, which doesn't count, since the crystal absorbs at or near those wavelengths.", "Sunlight (AM1.5G) offers 27.5 mA/cm² above the band gap of 1.54 eV, of which a film 500 nm thick on a mirror, with no reflection at its front, absorbs 11.4 by direct transitions. With only the radiative loss of a perfect absorber with that gap, a film's efficiency would be 12.8%.", "Spin–orbit coupling, which is left out, narrows the least direct gap by 0.43 eV, and may move the onsets by as much. The absorption at 589 nm could then be much stronger. A solar cell's efficiency could be far from this one."]}, "run_times": {"this_property": ["HSE06 single point with band energies (8 atoms, 80 k-points, bands at 4 k-points): 39 s on 16 vCPUs (Intel Xeon).", "r²SCAN+rVV10 single point with independent-particle optics (8 atoms, 80 k-points, 97 bands, k·p interpolation between the k-points): 66 s on 4 vCPUs (Intel Xeon).", "r²SCAN+rVV10 single point with independent-particle optics (8 atoms, 80 k-points, 1 k-point for the optics, 18 empty bands): 26 s on 4 vCPUs (Intel Xeon).", "Together these used 17 vCPU-minutes."]}}